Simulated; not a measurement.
{"formula": "C14H10N2Se", "space_group": "C2/c", "property": "relaxed structure and formation energy", "method": {"name": "r²SCAN+rVV10", "program": "dft", "known_error": "On molecular and organic crystals with hydrogen in our tests, none with a Hubbard U, it put 14 formation energies 0.1 eV per atom below their measured enthalpies, and made volumes 5% too small, on average. Its competing phases and elements may have used any of our builds. Put on one zero, their energies agreed within 0.13 meV per atom in nine of ten, but about one magnetic run in fifty ended in another state."}, "notes": ["The hull is built from a list of measured and predicted phases of these elements, in the same method. Most of those were relaxed by a learned potential and then loosely by DFT, which in a few left the potential's cell as it was.", "The formation energy leaves out zero-point energy, which matters with so much hydrogen.", "The cohesive energy is relative to free atoms, and not to free molecules.", "An organic compound can lie far above the hull and still keep, since its bonds change only over high barriers.", "The groups are judged by their atoms' distances, and leave out bonds to metals.", "A label such as C1 counts that element's sites, in the structure's order.", "The formation energy is relative to graphite, H₂ molecules, N₂ molecules and trigonal Se.", "Our list of phases has no other structure of this formula, so none was compared.", "In a crystal of molecules, the gap in r²SCAN+rVV10 was typically 35 to 45% narrower than by G₀W₀ in our tests."], "values": {"formation_energy_eV_per_atom": 0.078, "energy_above_hull_meV_per_atom": 239, "cohesive_energy_eV_per_atom": 5.24, "band_gap_eV": 2.9, "gap_is_direct": false, "least_direct_gap_eV": 2.95, "density_g_per_cm3": 1.77, "volume_Å3_per_atom": 9.92, "magnetic_order": "none", "covalent_groups_of_non_metals_per_formula_unit": {"C14H10N2Se": 1}, "dimensions_of_bonding": 0, "is_polar": false, "nearest_neighbours_Å": {"C–H": 1.08, "C–N": 1.31, "C–C": 1.39, "C–Se": 1.88}, "neighbours": {"C1": "1 N at 1.31 Å, 1 C at 1.46 Å (N–C–C 124°) and 1 Se at 1.88 Å", "C2": "3 C (2 at 1.40 and 1 at 1.46 Å)", "C3, C4, C5, C6 and C7": "1 H at 1.08 to 1.09 Å and 2 C at 1.39 to 1.40 Å (C–C–C 120 to 121°)", "H1, H2, H3, H4 and H5": "1 C at 1.08 to 1.09 Å", "N": "1 C at 1.31 Å and 1 N at 1.35 Å (C–N–N 115°)", "Se": "2 C at 1.88 Å (82° apart)"}, "lowest_mixture_of_other_formulas": [{"formula": "C", "share_of_atoms": 0.485}, {"formula": "NH3", "space_group": "P2_13", "share_of_atoms": 0.237, "formation_energy_eV_per_atom": -0.365, "structure_is_from": "the Materials Project"}, {"formula": "CH4", "space_group": "I-43m", "share_of_atoms": 0.167, "formation_energy_eV_per_atom": -0.258, "structure_is_from": "the Materials Project"}, {"formula": "(NH4)2Se5", "space_group": "P2_1/c", "share_of_atoms": 0.111, "formation_energy_eV_per_atom": -0.278, "structure_is_by_analogy": true}], "energy_above_that_mixture_meV_per_atom": 239}, "structure": {"cell": {"a": 26.916, "b": 5.715, "c": 7.145, "beta": 102.81}, "sites": [["C", "8f", 0.0449, 0.1605, 0.3378], ["C", "8f", 0.0978, 0.1998, 0.4359], ["C", "8f", 0.1129, 0.4111, 0.5308], ["C", "8f", 0.1343, 0.0264, 0.4329], ["C", "8f", 0.1633, 0.447, 0.6236], ["C", "8f", 0.1848, 0.0652, 0.5229], ["C", "8f", 0.1995, 0.2744, 0.6193], ["H", "8f", 0.0849, 0.4525, 0.0327], ["H", "8f", 0.1229, 0.1352, 0.8564], ["H", "8f", 0.1741, 0.39, 0.1993], ["H", "8f", 0.213, 0.0683, 0.0157], ["H", "8f", 0.2391, 0.3033, 0.6889], ["N", "8f", 0.0246, 0.0464, 0.7973], ["Se", "4e", 0, 0.408, 0.25]], "relaxed_in": "r²SCAN+rVV10", "before_relaxation": {"source": "a measured one from the Crystallography Open Database", "space_group": "C2/c", "cell": {"a": 26.763, "b": 5.796, "c": 7.213, "beta": 103.89}, "sites": [["C", "8f", 0.0449, 0.1483, 0.3391], ["C", "8f", 0.0984, 0.1938, 0.4412], ["C", "8f", 0.1135, 0.4026, 0.5329], ["C", "8f", 0.136, 0.0256, 0.4475], ["C", "8f", 0.1646, 0.436, 0.6282], ["C", "8f", 0.1858, 0.0626, 0.5392], ["C", "8f", 0.1994, 0.2669, 0.6283], ["H", "8f", 0.089, 0.4783, 0.0302], ["H", "8f", 0.1266, 0.1183, 0.8861], ["H", "8f", 0.1751, 0.423, 0.1931], ["H", "8f", 0.2109, 0.0536, 0.0411], ["H", "8f", 0.2343, 0.292, 0.6926], ["N", "8f", 0.0255, 0.0566, 0.7995], ["Se", "4e", 0, 0.3955, 0.25]]}}, "measured": ["Measured at 93 K: a = 26.763 Å, b = 5.796 Å, c = 7.213 Å and β = 103.89° (Cordes et al., Acta Crystallographica C, 2011; COD 2018313). The relaxed volume is 1.3% smaller. In the measured cell, the relaxed fractional coordinates put every atom but H within 0.12 Å of its measured place, and every H within 0.24 Å. A measured place of H is often rough, above all where it was found with X-rays, which hardly see H and put it too near the atom that it is bonded to."], "notes_on_the_results": {"notes": ["DFT reaches this structure both by itself and after a learned potential has taken the relaxation's first steps. No distortion of lower symmetry was looked for, except any that an order of spins or orbitals brings, so the crystal may be unstable against one.", "The strongest bonds, judged by their lengths, form separate C₁₄H₁₀N₂Se groups, and the shortest contact between those is H–H at 2.33 Å. Between atoms other than H it is N–Se at 3.19 Å.", "No moments survive from a start with parallel spins.", "The band gap is indirect, from the zone-boundary point k = (1, 0, 0) to a point near k = (0, 0.33, 0). The least direct gap lies at a point near k = (1, 0.17, −0.06). Here k is in the reciprocal axes of the conventional cell."]}, "run_times": {"relaxation_and_ground_state": ["The learned potential PET-MAD, first guess at the structure, which DFT may not use (54 atoms): 19 s on 4 vCPUs (Intel Xeon).", "r²SCAN+rVV10 single point, 2 runs (54 atoms, spin-polarised): 16 s (15 k-points) and 27 s (20 k-points) on 16 vCPUs (Intel Xeon).", "r²SCAN+rVV10 relaxation, 5 runs (54 atoms): from 12 s (25 k-points, 2 steps) to 34 s (80 k-points, 2 steps) on 16 vCPUs (Intel Xeon), summing to 2.0 min.", "r²SCAN+rVV10 single point with band energies, 2 runs (54 atoms, 25 k-points): 10 s (bands at 55 k-points) and 27 s (bands at 23 k-points) on 16 vCPUs.", "Together these used 54 vCPU-minutes."]}}